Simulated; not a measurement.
{"formula": "CuHgSeBr", "space_group": "Pmma", "property": "point defect", "of": {"defect": "Cu vacancy"}, "method": {"name": "DD-RSH-CAM supercell at one k-point, with the atoms held where r²SCAN+rVV10 left them after a search in PBEsol, and corrected for its size", "program": "VASP 6.6.1, with our DFT code for the band gap and the permittivities, and pydefect 0.10.1 for the correction"}, "notes": ["Charges from +1 to −1 were calculated, in a supercell of 48 atoms whose images lie 9.6 Å apart. There, at one mean-value k-point, away from Γ, VASP relaxed five defect structures with PBEsol, and then, with r²SCAN+rVV10, the best at each charge that the defect held. A relaxation stops, often at its first step in the second functional, once it is predicted to gain under 4 meV more in the first or 8 meV in the second, and that gain is counted. One that runs out of steps may have up to 50 meV left. The size correction (after Kumagai and Oba) uses a static permittivity of 9.1 to 13.5 by axis.", "VASP then ran DD-RSH-CAM on two of the defect's structures and on the perfect cell, with the atoms held. Those are the states that were stable in r²SCAN or might become so, and the hybrid hasn't tested any other charge. The valence-band top is the perfect cell's highest level, moved by r²SCAN's step from its k-point to the true top, and the gap of 2.5 eV is DD-RSH-CAM's by our DFT code. These values leave out spin–orbit coupling, which hardly changes the ground state's gap. DD-RSH-CAM's share of exact exchange falls from 100% at short range to 14% at long range, which is the inverse of the crystal's electronic permittivity, and is half way between at 0.4 Å. In our tests DD-RSH-CAM gives Cu₂O its measured gap, but makes those of CuCl, CuBr and CuI 0.5 to 0.8 eV too wide.", "The remaining notes are on the crystal's structure and ground state.", "r²SCAN binds monovalent Cu in halides too weakly against divalent Cu and the metal, by 0.3 to 0.5 eV for each Cu atom in our tests against measurement. So it makes the real CuCl, CuBr and CuI unstable, and halides with less Cu too stable.", "r²SCAN+rVV10 puts Cu's and Ag's filled d levels too high, so such a compound's gap is typically 0.6 to 1.1 eV too narrow, and can close."], "values": {"host_band_gap_eV": 2.55, "stable_charges": [0, -1], "further_charges_may_be_stable": true, "transition_levels": [{"charges": "0/-1", "above_valence_band_eV": 1.13, "below_conduction_band_eV": 1.42}]}, "structure": {"cell": {"a": 9.883, "b": 4.264, "c": 9.631}, "sites": [["Cu", "4i", 0.1109, 0, 0.279], ["Hg", "2b", 0, 0.5, 0], ["Hg", "2f", 0.25, 0.5, 0.7152], ["Se", "4j", -0.004, 0.5, 0.7399], ["Br", "2e", 0.25, 0, 0.0486], ["Br", "2e", 0.25, 0, 0.4878]], "relaxed_in": "r²SCAN+rVV10", "starting_structure": "a measured one from the Crystallography Open Database"}, "ground_state": {"method": "r²SCAN+rVV10", "program": "our DFT code", "energy_above_hull_meV_per_atom": 23, "magnetic_order": "none"}, "notes_on_the_results": {"notes": ["As the Fermi level rises through the gap, the defect's charge goes from 0 to −1. (0/−1) lies 1.13 eV above the valence-band top and 1.42 eV below the conduction-band bottom. No positive state was found to be stable in the gap (but no starting structure put a second hole into the first one's distortion).", "Counting from the valence-band top, the study from r²SCAN+rVV10's energies, in HSE06's gap of 1.8 eV, has (0/−1) at 0.18 eV. That puts (0/−1) 1.64 eV below HSE06's conduction-band bottom. That study's energy at a charge of 0 isn't plain r²SCAN's, whose self-interaction tends to spread a carrier. The trapped hole's energy is taken from its orbital, as calculated in the same structure without that carrier.", "At a charge of −1, its 2 nearest Se (at first 2.39 Å away) move about 0.1 Å inwards, its 2 nearest Br (at first 2.44 to 2.61 Å away) move by up to 0.1 Å outwards and 0.1 Å inwards, and its nearest Cu (at first 2.75 Å away) moves by under 0.05 Å on average. At a charge of 0, with one unpaired electron and 91% of the atoms' spin on one Cu, its 2 nearest Se (at first 2.39 Å away) move about 0.1 Å inwards, its 2 nearest Br (at first 2.44 to 2.61 Å away) move by up to 0.1 Å outwards and 0.1 Å inwards, and its nearest Cu (at first 2.75 Å away) moves by under 0.05 Å on average."], "on_the_method": {"known_error": "This sort of defect wasn't checked systematically, but donors' levels deeper than 0.1 eV were 0.4 eV from measured ones on average, and anion vacancies' 0.2 eV."}}, "run_times": {"this_property": ["Our DFT code, r²SCAN DFPT permittivity and Born charges with their ground state (16 atoms, 72 k-points, further k-points of its own for the field's response): 1.7 min on 16 vCPUs (AMD EPYC).", "Our DFT code, RPA@r²SCAN dielectric matrix at one q-point with its ground state (16 atoms, 2 k-points, 1,693 empty bands, 150 eV screening cutoff): 69 s on 16 vCPUs (AMD EPYC).", "Our DFT code, DD-RSH-CAM single point (16 atoms, 63 k-points): 2.7 min on 32 vCPUs (AMD EPYC).", "Our DFT code, DD-RSH-CAM's screened stand-in single point with band energies (16 atoms, 63 k-points, bands at 1 k-point): 2.7 min on 32 vCPUs (Intel Xeon).", "Our DFT code, r²SCAN single point, 2 runs (16 atoms): 16 s (24 k-points) and 31 s (108 k-points) on 4 vCPUs (AMD EPYC).", "Our DFT code, r²SCAN single point with band energies (16 atoms, 72 k-points, bands at 81 k-points): 34 s on 16 vCPUs (AMD EPYC).", "Our DFT code, r²SCAN single point with band energies (16 atoms, 72 k-points, bands at 4 k-points): 26 s on 4 vCPUs (AMD EPYC).", "Our DFT code, HSE06 single point with band energies (16 atoms, 63 k-points, bands at 2 k-points): 2.1 min on 32 vCPUs (AMD EPYC).", "Our DFT code, r²SCAN single point with band energies (16 atoms, 63 k-points, bands at 4 k-points): 15 s on 4 vCPUs (AMD EPYC).", "Our DFT code, r²SCAN DFPT Γ-point phonons, permittivity and Born charges with their ground state (16 atoms, 72 k-points, further k-points of its own for the field's response): 3.1 min on 16 vCPUs (AMD EPYC).", "pydefect, finite-size charge corrections, 10 runs: 2 to 3 s each on 4 vCPUs (AMD EPYC), summing to 23 s.", "Its runs, timed or not, include those on the perfect crystal, and the semilocal search for the defect's structures."]}}